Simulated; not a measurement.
{"formula": "TiO2", "space_group": "P4_2/mnm", "property": "a dopant's or impurity's charge states, levels and formation energy", "of": {"defect": "interstitial Ar"}, "series": ["Guests between the atoms in TiO2 (P4_2/mnm)", "Ar between the atoms in different crystals"], "results": {"r²SCAN": {"method": {"name": "r²SCAN supercell at one k-point, searched from several starting structures in PBEsol, corrected for its size, and set against HSE06's band edges, with the energies of the states that are stable or nearly so from a larger supercell of 192 atoms", "program": "VASP 6.6.1 for the supercells and the alignment of the band edges, and our DFT code for the host's permittivities, gap in HSE06 and competing phases, with our own scripts for the search, the relaxations and the size correction", "known_error": "As it's run here, against 10 measured levels of interstitials (all in Si or Ge), this method was 0.08 eV off on average, or 7% of the gap (18% at worst), where guessing mid-gap is 27% off. Any that it didn't find in the gap (2) count as at its edge. That passed our mark. The tests of the method as it's run here weren't blind: the calculation, and our rules for which values count, were refined after results on those cases had been seen, though nothing was fitted to them. Formation energies were checked only for 8 interstitial 3d metals in Si, and were 0.43 eV (16%) from measured ones on average, and mostly too low.", "formation_energies": "They are VASP's, all lowered by 0.33 eV, which is our DFT code's difference from it on single points at a charge of +2, each with its own elements. That is because VASP's PAW files here are lighter. The codes' difference can change with the guest's valence and bonds, so at another charge most of that shift may not apply."}, "values": {"host_band_gap_in_HSE06_eV": 3.38, "stable_charges": [2, 0], "transition_levels": [{"charges": "+2/0", "above_valence_band_eV": 1.69, "below_conduction_band_eV": 1.68}], "formation_energy_with_fermi_level_at_valence_band_top_eV": {"+2": 3.48, "+1": 5.93, "0": 6.86}, "formation_energy_with_fermi_level_in_mid_gap_eV": 6.85, "growth_for_these_energies": {"favours_the_defect": "most", "chemical_potentials_from_elements_at_0_K_eV": {"Ar": 0.0}, "in_equilibrium_with": ["elemental Ar"]}, "further_charges_may_be_stable": true}, "bader_charges": {"method": "Bader's partition of r²SCAN's density in our DFT code, on VASP's structures and spins, in units of e. They are usually much smaller than formal charges.", "by_the_cell's_charge": {"+2": {"guest": 0.0, "nearest_neighbours": [{"element": "Ti", "count": 3, "mean_charge": 2.31, "in_the_perfect_crystal": 2.38}, {"element": "O", "count": 10, "mean_charge": -1.13, "in_the_perfect_crystal": -1.19}]}, "0": {"guest": -0.02, "nearest_neighbours": [{"element": "Ti", "count": 2, "mean_charge": 2.34, "in_the_perfect_crystal": 2.38}, {"element": "O", "count": 8, "mean_charge": -1.14, "in_the_perfect_crystal": -1.19}]}}}, "second_code": {"method": "Our DFT code repeated the stable states in r²SCAN as single points on VASP's structures and spins, with its own PAW files and its own energies of the elements. It then searched each for a lower electronic state, with the spin free and the atoms held. The structures, the band edges, any change in a larger supercell and any hydrogen-like estimate are taken from the first calculation, so those aren't checked.", "levels_above_valence_band": {"(+2/0)": {"VASP_eV": 1.69, "dft_eV": 1.68, "difference_as_percent_of_the_gap": -0.3}}, "formation_energy_from_the_elements_in_mid_gap": {"VASP_eV": 7.19, "dft_eV": 6.85, "difference_as_percent": -4.6}, "search_by_charge": {"+2": "It found no state more than 0.05 eV lower.", "0": "It found no state more than 0.05 eV lower."}}}, "HSE06": {"method": {"name": "HSE06 supercell at one k-point, with the atoms relaxed from where r²SCAN left them after a search in PBEsol, and also from where the other hybrid did, and corrected for its size, with r²SCAN's changes of energy in a larger supercell of 192 atoms", "program": "Our DFT code, after the semilocal runs in VASP 6.6.1, with our own scripts for the search, the relaxations and the size correction", "known_error": "As it's run here, against 9 measured levels of interstitials (all in Si or Ge), this method was 0.13 eV off on average, or 12% of the gap (28% at worst), where guessing mid-gap is 26% off. Any that it didn't find in the gap (2) count as at its edge. That missed our pass mark, since it lacked over a fifth of the levels. It gave no value for 1 more. The tests of the method as it's run here weren't blind: the calculation, and our rules for which values count, were refined after results on those cases had been seen, though nothing was fitted to them."}, "values": {"host_band_gap_eV": 3.42, "stable_charges": [2, 0], "transition_levels": [{"charges": "+2/0", "above_valence_band_eV": 1.82, "below_conduction_band_eV": 1.6}], "further_charges_may_be_stable": true}}, "DD-RSH-CAM": {"method": {"name": "DD-RSH-CAM supercell at one k-point, with the atoms relaxed from where r²SCAN left them after a search in PBEsol, and also from where the other hybrid did, and corrected for its size, with r²SCAN's changes of energy in a larger supercell of 192 atoms", "program": "Our DFT code, after the semilocal runs in VASP 6.6.1, with our own scripts for the search, the relaxations and the size correction", "known_error": "As it's run here, against 9 measured levels of interstitials (all in Si or Ge), this method was 0.23 eV off on average, or 20% of the gap (54% at worst), and mostly too high, where guessing mid-gap is 26% off. Any that it didn't find in the gap (2) count as at its edge. That missed our pass mark, since it lacked over a fifth of the levels. It gave no value for 1 more. The tests of the method as it's run here weren't blind: the calculation, and our rules for which values count, were refined after results on those cases had been seen, though nothing was fitted to them."}, "values": {"host_band_gap_eV": 4.12, "stable_charges": [2, 0], "transition_levels": [{"charges": "+2/0", "above_valence_band_eV": 2.26, "below_conduction_band_eV": 1.85}], "further_charges_may_be_stable": true}}}, "agreement": "The functionals r²SCAN, HSE06 and DD-RSH-CAM agree that this defect can turn positive (a donor level), and that it is stable at a charge of +2 and 0. A level counts here however deep it is, and needn't dope the crystal. Further charges may be stable in each. The one level that can be compared is (+2/0): r²SCAN, HSE06 and DD-RSH-CAM put it 50%, 53% and 55% of the way up their gaps, and differ by 5% of the gap. These results aren't independent: the hybrids start from r²SCAN's structures and spins, or from each other's, and try no other charge, and r²SCAN takes HSE06's band edges.", "formation_energy_from_the_elements_in_mid_gap": {"about": "The guest comes from its element at 0 K, and any atom that it replaces returns to its own, so no compound limits their chemical potentials. The Fermi level is in the middle of HSE06's gap, and each method has its own lowest charge there. The elements have r²SCAN's structures and magnetic orders in each method, but for weak moments and moves worth under 0.05 eV, and any change that r²SCAN found in a larger supercell is added in each. Unless it's noted otherwise, the r²SCAN and rev-vdW-DF2 values are VASP's, shifted by our DFT code's difference from it on single points in r²SCAN. The HSE06 value comes from the same code and supercells as its levels, with no dispersion forces. The rev-vdW-DF2 value comes from single points in VASP on r²SCAN's structures and spins, at each charge within 0.5 eV of the lowest in r²SCAN. HSE06's and rev-vdW-DF2's formation energies haven't been checked against measurements. The charge in mid-gap is +2 in r²SCAN, +2 in HSE06, 0 in rev-vdW-DF2. The shift of VASP's values is 0.33 eV downwards.", "r²SCAN": {"program": "VASP, shifted towards our DFT code", "charge": 2, "energy_eV": 6.85}, "HSE06": {"program": "our DFT code", "charge": 2, "energy_eV": 6.73, "by_charge_with_fermi_level_at_valence_band_top_eV": {"+2": 3.31, "0": 6.95}}, "rev-vdW-DF2": {"program": "VASP, shifted towards our DFT code", "charge": 0, "energy_eV": 6.23}, "agreement": {"on_the_sign": "they agree", "spread_eV": 0.62, "spread_as_percent_of_the_mean_size": 9}}, "explaining_quantities": {"about": "These are for the first supercell, and the charges that came out stable, except those whose energy is only an estimate. Each functional relaxes from the last one's structure, and stops once it's predicted to gain under 8 meV more (16 in r²SCAN, after its first step), so distances may be a few hundredths of an Å off its own minimum, or still the last one's. One k-point can split bonds that should be equal, by as much as 6% for a soft centre in a narrow gap, and so a splitting of that size doesn't show a real distortion. A guest's move off its site may be false too. Orbitals are Kohn–Sham ones at the supercell's one k-point, which misses the band edges, and count from that functional's own valence-band top with no correction for the cell's charge, so they aren't transition levels. The nearest atoms needn't all be bonded.", "host_band_edges_on_r²SCAN's_structure_with_the_mean_potentials_aligned": {"r²SCAN": {"valence_band_top_eV": 0.0, "conduction_band_bottom_eV": 2.19}, "HSE06": {"valence_band_top_eV": -0.63, "conduction_band_bottom_eV": 2.75}}, "r²SCAN": {"moments_and_shares": "within VASP's atomic spheres", "by_charge": {"+2": {"nearest_atoms_Å": {"Ti": [2.4, 2.44, 2.47], "O": [2.62, 2.62, 2.68, 2.68, 2.7, 2.71, 2.84, 2.86, 2.87]}, "largest_move_of_a_host_atom_Å": 2.36, "the_cell's_moment_μB": 0, "highest_filled_orbital": {"eV": -0.21, "percent_on_the_guest": 0}, "lowest_empty_orbital": {"eV": 2.39, "percent_on_the_guest": 0}}, "0": {"nearest_atoms_Å": {"O": [2.36, 2.41, 2.42, 2.64, 2.81, 2.82, 2.83, 2.86], "Ti": [2.82, 2.85]}, "largest_move_of_a_host_atom_Å": 1.84, "the_cell's_moment_μB": 0, "highest_filled_orbital": {"eV": -0.22, "percent_on_the_guest": 1}, "lowest_empty_orbital": {"eV": 2.42, "percent_on_the_guest": 0}}}}, "HSE06": {"moments_and_shares": "Hirshfeld's and Voronoi's, in our DFT code", "by_charge": {"+2": {"nearest_atoms_Å": {"Ti": [2.42, 2.46, 2.48], "O": [2.61, 2.61, 2.66, 2.67, 2.69, 2.69, 2.86, 2.87, 2.88]}, "largest_move_of_a_host_atom_Å": 2.33, "the_cell's_moment_μB": 0, "highest_filled_orbital": {"eV": -0.23, "percent_on_the_guest": 0}, "lowest_empty_orbital": {"eV": 3.63, "percent_on_the_guest": 0}}, "0": {"nearest_atoms_Å": {"O": [2.35, 2.42, 2.44, 2.65, 2.81, 2.81, 2.85, 2.87], "Ti": [2.81, 2.86]}, "largest_move_of_a_host_atom_Å": 1.82, "the_cell's_moment_μB": 0, "highest_filled_orbital": {"eV": -0.26, "percent_on_the_guest": 1}, "lowest_empty_orbital": {"eV": 3.65, "percent_on_the_guest": 0}}}}, "DD-RSH-CAM": {"moments_and_shares": "Hirshfeld's and Voronoi's, in our DFT code", "by_charge": {"+2": {"nearest_atoms_Å": {"Ti": [2.42, 2.47, 2.48], "O": [2.57, 2.6, 2.61, 2.62, 2.66, 2.71, 2.83, 2.88, 2.91]}, "largest_move_of_a_host_atom_Å": 2.18, "the_cell's_moment_μB": 0, "highest_filled_orbital": {"eV": -0.21, "percent_on_the_guest": 0}, "lowest_empty_orbital": {"eV": 4.31, "percent_on_the_guest": 0}}, "0": {"nearest_atoms_Å": {"O": [2.36, 2.42, 2.44, 2.64, 2.81, 2.82, 2.86, 2.88], "Ti": [2.83, 2.87]}, "largest_move_of_a_host_atom_Å": 1.82, "the_cell's_moment_μB": 0, "highest_filled_orbital": {"eV": -0.26, "percent_on_the_guest": 2}, "lowest_empty_orbital": {"eV": 4.33, "percent_on_the_guest": 0}}}}}, "structure": {"host": {"relaxed_in": "r²SCAN", "relaxed_by": "our DFT code", "cell": {"a": 4.596, "c": 2.953}, "sites": [["Ti", "2a", 0, 0, 0], ["O", "4f", 0.3046, 0.3046, 0]], "starting_structure": "a measured one from the Crystallography Open Database"}, "defect_in_r²SCAN": {"supercell_vectors_Å": [[9.193, 0.0, -2.953], [0.0, 4.596, -8.859], [4.596, 9.193, 0.0]], "the_16_nearest_atoms_from_the_guest_by_charge_Å": {"+2": [["Ti", 1.95, 1.41, 0.02], ["Ti", -0.9, -1.56, -1.64], ["Ti", -1.06, -1.43, 1.72], ["O", 0.74, 2.07, -1.42], ["O", 0.73, 2.05, 1.46], ["O", -2.23, 0.08, -1.47], ["O", 0.79, -2.28, 1.16], ["O", -2.24, 0.1, 1.51], ["O", -1.65, -2.14, 0.02], ["O", 2.44, 0.2, 1.44], ["O", 2.47, 0.25, -1.42], ["O", 0.06, -0.35, -2.85], ["O", -1.64, 2.4, 0.02], ["O", 0.05, -0.42, 2.92], ["O", 0.65, -2.62, -1.51], ["Ti", -3.12, 1.04, 0.01]], "0": [["O", 2.35, -0.11, -0.02], ["O", -1.39, -0.29, -1.94], ["O", -1.47, -0.34, 1.89], ["O", -1.74, 1.98, 0.01], ["O", 0.62, -2.32, 1.47], ["Ti", 2.13, 1.04, 1.52], ["O", 0.62, -2.3, -1.51], ["O", 0.62, 2.35, 1.45], ["Ti", 2.14, 1.08, -1.54], ["O", 0.59, 2.37, -1.49], ["Ti", -0.16, -3.08, -0.04], ["O", 1.16, 0.11, 2.88], ["O", 1.2, 0.12, -2.91], ["Ti", -2.57, 1.04, -1.5], ["Ti", -0.3, -1.26, 2.88], ["Ti", -2.62, 1.01, 1.47]]}}}, "notes": {"on all the methods": ["Where this defect is positive, the Ar atom itself probably stays neutral, and the carriers lie mostly on the host's atoms, so those levels aren't Ar's own. It wasn't tested whether the same distortion would hold them without the Ar, and no barrier to it was calculated.", "Charges from +2 to −2 were calculated, in a supercell of 78 atoms whose images lie 9.7 Å apart. There, at one mean-value k-point, away from Γ, VASP relaxed 41 defect structures with PBEsol, and then, with r²SCAN, the best at each charge that the defect held. A relaxation stops, often at its first step in the second functional, once it is predicted to gain under 4 meV more in the first or 8 meV in the second (16 after its first step), and that gain is counted. One that runs out of steps may have up to 50 meV left. The size correction (after Kumagai and Oba) uses a static permittivity of over 200. Of the structures in PBEsol, 24 began from random places, at charges of +2 and 0, and two of these came to no usable end. Where PBEsol left other forms near the best there, the lowest few were relaxed in r²SCAN too. Last, three in PBEsol began from the best structure of a nearby charge. That stage found no clearly lower state that is counted. Since the first supercell's size can decide between close structures, one more of them, at a charge of +2, was relaxed in r²SCAN in a larger one too. No clearly lower state came of that.", "The search didn't go past a charge of +2, at which two O are bonded to each other. Such a state can often take a further hole, so a higher charge may be stable.", "Only its likeliest places and some random ones were calculated, so a lower one may have been missed.", "A guest that takes a host atom's site, and leaves that atom between the others, can count as this defect too, but the search often misses such forms. The values aren't compared with those of the two as separate defects, which may cost less.", "At a charge of +2 it has in effect taken one O's site in the first supercell, so the atom without a site is the host's.", "Only the nearest neighbours are listed, so longer bonds may be left out.", "Every value leaves out spin–orbit coupling, which in r²SCAN hardly changes the host's gap.", "The host was relaxed with its symmetry kept. On a coarser k-mesh that both codes took, VASP's gap with the supercell's PAW files differs from our DFT code's in HSE06 by −0.077 eV (−2.3%), and in DD-RSH-CAM by −0.083 eV (−2.1%). The conduction-band bottom is set by our DFT code's gap, so depths below it from VASP's cells would change by as much against VASP's own.", "DD-RSH-CAM's share of exact exchange comes from the electronic permittivity in r²SCAN, and wasn't made self-consistent. Fitted to the screening in the random-phase approximation on r²SCAN's bands, its inverse range is 1.44 Å⁻¹.", "The search can still miss a lower structure. In 91 settled defects of a random sample, twelve further random starting structures at each charge that they held lowered the least energy at some Fermi level by over 0.1 eV in 11, in r²SCAN's first supercell. The median of those falls was 0.4 eV (17% of the gap), and the largest 1.9 eV. Counting unstable charges too, 27 of 424 states fell by over 0.1 eV. This record's values include no such further random structures.", "To scale any error here, 0.1 eV is 3% of this crystal's gap in HSE06. The tests and other runs of ours that the methods' notes cite mostly used earlier builds of the programs."], "on r²SCAN": ["Aligned by the mean electrostatic potential, HSE06's valence-band top lies 0.63 eV below r²SCAN's, and its conduction-band bottom 0.56 eV above r²SCAN's, whose gap is 2.19 eV with the supercell's settings. Unless it is said below, a deep level stays put while those edges move, so its depth changes by that edge's shift.", "With r²SCAN, VASP also relaxed the states that are stable or nearly so in a larger supercell, of 192 atoms whose images lie 13.0 Å apart, and corrected them likewise. That changed their energies by +0.14 eV at +2, +0.18 eV at +1 and +0.15 eV at 0. The results include those changes, while the structures are the first cell's. Any other charge takes the change of the nearest one that was repeated. Counting from the valence-band top, the first cell alone gave (+2/0) at 1.69 eV. A still larger cell might move the formation energy by up to as much again, either way.", "The level (+2/0) takes more than one electron at once (negative U), and there the charge +1 lies 0.76 eV higher.", "At a charge of 0, it has 8 O at 2.36 to 2.86 Å and 2 Ti at 2.82 to 2.85 Å, and one Ti atom has moved 1.8 Å away from it. At a charge of +2, it has 3 Ti at 2.40 to 2.47 Å and 10 O at 2.62 to 2.91 Å, and one O atom has moved 2.4 Å away from it, and two O have formed a bond of 1.46 Å.", "In such a compound of Ti, HSE06's gap may be too wide as well as too narrow, and the levels' depths err with it. The edges' error also passes into the formation energies of charged states, and of those with a shallow or localised carrier.", "At a charge of +2, some of the holes are in a bond between the host's own O atoms. In r²SCAN the lowest such bond that we found in the perfect crystal, calculated likewise, has its own level (+2/0) 0.12 eV above the valence-band top. To move two of the defect's holes into one far away would cost 3.14 eV at +2.", "The chemical potentials rest on energies at 0 K in r²SCAN, by our DFT code, of the elements, the host and any competing phases, each relaxed within its symmetry and searched for lower magnetic states in small cells. Those phases were picked from lists of known and predicted crystals by earlier calculations and learned potentials' estimates, so one may have been missed. Unmeasured cells that seem to be only the host with a little of the guest weren't counted.", "Between the charges +2 and 0 this Ar's Bader charge changes by only 0.02 e, so the carriers that make that difference probably lie mostly on the host's atoms."], "on HSE06": ["Our DFT code then relaxed the perfect cell and four of the defect's structures in HSE06, on the same lattice. The perfect cell's atoms moved by up to 0.02 Å, which gained 0.06 eV, and the defect's structures were given the same moves beforehand. The valence-band top and the gap of 3.42 eV are HSE06's by our DFT code for the crystal's own cell, whose atoms were relaxed likewise, but on a k-mesh and with its symmetry kept. That widened the gap by 0.04 eV.", "At each structure's end our DFT code searched for a lower electronic state, with the net spin free. The atoms were held in that search, so it can miss a state that is lower only once they have moved. For the states that count it found none more than 0.03 eV lower.", "At a charge of +2 the defect was also relaxed from the structure and spin that it has in DD-RSH-CAM, which gave no clearly lower state that it holds tightly.", "With r²SCAN, VASP also relaxed the states that are stable or nearly so in a larger supercell, of 192 atoms whose images lie 13.0 Å apart, and corrected them likewise. That changed their energies by +0.14 eV at +2, +0.18 eV at +1 and +0.15 eV at 0. HSE06 wasn't run in that cell, and its energies at those charges are given the same changes. Any other charge takes the change of the nearest one that was repeated.", "As the Fermi level rises through the gap, the defect's charge goes from +2 to 0. (+2/0) lies 1.82 eV above the valence-band top and 1.60 eV below the conduction-band bottom. It takes more than one electron at once (negative U), and there the charge +1 lies 1.07 eV higher. No negative state was found to be stable in the gap.", "Counting from the valence-band top, the study from r²SCAN's energies, in HSE06's gap of 3.38 eV on r²SCAN's structure, has (+2/0) at 1.69 eV.", "At a charge of 0, it has 8 O at 2.35 to 2.87 Å and 2 Ti at 2.81 to 2.86 Å, and one Ti atom has moved 1.8 Å away from it. At a charge of +2, it has 3 Ti at 2.42 to 2.48 Å and 10 O at 2.61 to 2.90 Å, and one O atom has moved 2.3 Å away from it, and two O have formed a bond of 1.41 Å.", "The defect's own relaxation in HSE06 gained 0.13 eV at +2, 0.12 eV at +1 and 0.12 eV at 0.", "In such a compound of Ti, HSE06's gap may be too wide as well as too narrow, and the levels' depths err with it.", "At a charge of +2, some of the holes are in a bond between the host's own O atoms. In HSE06 the lowest such bond that we found in the perfect crystal, calculated likewise, has its own level (+2/0) 0.47 eV above the valence-band top. To move two of the defect's holes into one far away would cost 2.70 eV at +2."], "on DD-RSH-CAM": ["Our DFT code then relaxed the perfect cell and four of the defect's structures in DD-RSH-CAM, on the same lattice. The perfect cell's atoms moved by up to 0.02 Å, which gained 0.12 eV, and the defect's structures were given the same moves beforehand. The valence-band top and the gap of 4.12 eV are DD-RSH-CAM's by our DFT code for the crystal's own cell, whose atoms were relaxed likewise, but on a k-mesh and with its symmetry kept. That widened the gap by 0.07 eV. DD-RSH-CAM's share of exact exchange falls from 100% at short range to 14% at long range, which is the inverse of the crystal's electronic permittivity, and is half way between at 0.3 Å. Where a band edge is made of d levels whose shell isn't full, DD-RSH-CAM's gap can be far too wide: by 1 to 3 eV in the monoxides from MnO to NiO (Liu et al., 2020, J. Phys.: Condens. Matter 32, 015502). In our tests it is 0.7 eV too wide in TiO₂, whose shell is empty, and in LiCoO₂, whose cobalt has no moment, it is 6.5 eV where HSE06 gives 4.2.", "At each structure's end our DFT code searched for a lower electronic state, with the net spin free. The atoms were held in that search, so it can miss a state that is lower only once they have moved. For the states that count it found none more than 0.03 eV lower.", "At a charge of +2 the defect was also relaxed from the structure and spin that it has in HSE06, which gave no clearly lower state that it holds tightly.", "With r²SCAN, VASP also relaxed the states that are stable or nearly so in a larger supercell, of 192 atoms whose images lie 13.0 Å apart, and corrected them likewise. That changed their energies by +0.14 eV at +2, +0.18 eV at +1 and +0.15 eV at 0. DD-RSH-CAM wasn't run in that cell, and its energies at those charges are given the same changes. Any other charge takes the change of the nearest one that was repeated.", "As the Fermi level rises through the gap, the defect's charge goes from +2 to 0. (+2/0) lies 2.26 eV above the valence-band top and 1.85 eV below the conduction-band bottom. It takes more than one electron at once (negative U), and there the charge +1 lies 1.07 eV higher. No negative state was found to be stable in the gap.", "Counting from the valence-band top, the study from r²SCAN's energies, in HSE06's gap of 3.4 eV, has (+2/0) at 1.69 eV. That puts (+2/0) 1.68 eV below HSE06's conduction-band bottom.", "At a charge of 0, it has 8 O at 2.36 to 2.88 Å and 2 Ti at 2.83 to 2.87 Å, and one Ti atom has moved 1.8 Å away from it. At a charge of +2, it has 3 Ti at 2.42 to 2.48 Å and 10 O at 2.57 to 2.92 Å, and one O atom has moved 2.2 Å away from it, and two O have formed a bond of 1.41 Å.", "The defect's own relaxation in DD-RSH-CAM gained 0.23 eV at +2, 0.16 eV at +1 and 0.20 eV at 0.", "At a charge of +2, some of the holes are in a bond between the host's own O atoms. In DD-RSH-CAM the lowest such bond that we found in the perfect crystal, calculated likewise, has its own level (+2/0) 0.80 eV above the valence-band top. To move two of the defect's holes into one far away would cost 2.92 eV at +2."]}, "run_times": ["HSE06 single point, with a search for lower states, in our DFT code (78 atoms): 280 s on 8 vCPUs (AMD EPYC).", "HSE06 relaxation, with a search for lower states, in our DFT code (78 atoms): 139 s on 8 vCPUs (AMD EPYC).", "HSE06 band edges of the host in our DFT code (6 atoms): 11 s on 16 vCPUs (AMD EPYC).", "HSE06 relaxation of the host's own cell in our DFT code (6 atoms): 34 s on 8 vCPUs (Intel Xeon).", "HSE06 band edges of the host in our DFT code (6 atoms): 11 s on 8 vCPUs (AMD EPYC).", "HSE06 relaxation, with a search for lower states, in our DFT code, 4 runs (79 atoms): 16 to 29 s each on one H200.", "DD-RSH-CAM single point, with a search for lower states, in our DFT code (78 atoms): 417 s on 8 vCPUs (AMD EPYC).", "DD-RSH-CAM relaxation, with a search for lower states, in our DFT code (78 atoms): 310 s on 8 vCPUs (AMD EPYC).", "DD-RSH-CAM band edges of the host in our DFT code (6 atoms): 13 s on 16 vCPUs (AMD EPYC).", "DD-RSH-CAM relaxation of the host's own cell in our DFT code (6 atoms): 21 s on 8 vCPUs (AMD EPYC).", "DD-RSH-CAM band edges of the host in our DFT code (6 atoms): 43 s on 8 vCPUs (Intel Xeon).", "DD-RSH-CAM relaxation, with a search for lower states, in our DFT code, 4 runs (79 atoms): 28 to 44 s each on one H200.", "HSE06 single point of a reference in our DFT code (1 atoms): 6 s on 8 vCPUs (AMD EPYC).", "r²SCAN single point, with a search for lower states, in our DFT code, 3 runs (78 to 79 atoms): 48 to 87 s each on 8 vCPUs (AMD EPYC, Intel Xeon).", "r²SCAN single point of a reference in our DFT code (1 atoms): 6 s on 8 vCPUs (Intel Xeon)."]}